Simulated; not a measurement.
{"formula": "Ra2AtBrF2", "space_group": "P4mm", "property": "band gap", "method": {"name": "HSE06, without phonons or spin–orbit coupling, but for the values that name the coupling", "program": "dft", "known_error": "We have no test against measurement on compounds of At, and in our tests on ten ionic halides to which it gave 4 to 6 eV, HSE06 was 1.1 to 2.6 eV narrower than the measured band gap."}, "notes": ["The change that spin–orbit coupling makes to the gap is from HSE06 made self-consistent with it.", "The remaining notes are on the crystal's structure and ground state.", "Nearly all the compounds of At and Ra from which the hull is built are copies of like elements' compounds, so a missing competing phase is likelier than usual.", "Spin–orbit coupling, left out unless a result names it, is strong in At. In our r²SCAN tests it raised four astatides' formation energies by 0.2 eV per At atom, lowered KAtF₄'s by as much, and narrowed the astatides' gaps by up to 0.9 eV."], "values": {"band_gap_eV": 4.78, "gap_type": "direct", "valence_top_at": "Γ", "conduction_bottom_at": "Γ", "least_direct_gap_eV": 4.78, "band_gap_with_spin_orbit_eV": 3.87, "least_direct_gap_with_spin_orbit_eV": 3.87}, "structure": {"cell": {"a": 4.713, "c": 8.145}, "sites": [["Ra", "1a", 0, 0, 0], ["Ra", "1b", 0.5, 0.5, 0.3444], ["At", "1a", 0, 0, 0.5453], ["Br", "1b", 0.5, 0.5, 0.8658], ["F", "2c", 0.5, 0, 0.1792]], "relaxed_in": "r²SCAN+rVV10", "starting_structure": "a guess, made by putting other elements into another crystal's structure, with its cell estimated from like compounds, by learned potentials and a fit to DFT's volumes"}, "ground_state": {"method": "r²SCAN+rVV10", "program": "dft", "energy_above_hull_meV_per_atom": 17, "band_gap_eV": 4.4, "band_gap_with_spin_orbit_eV": 3.58, "magnetic_order": "none"}, "run_times": {"this_property": ["HSE06 single point, 2 runs (6 atoms): 12 s (18 k-points) and 14 s (32 k-points) on 16 vCPUs (Intel Xeon).", "HSE06+SOC single point (6 atoms, 18 k-points): 2.4 min on 16 vCPUs (Intel Xeon).", "Together these used 45 vCPU-minutes."]}}